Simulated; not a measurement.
{"film": "amorphous In–Zn oxide (In:Zn = 1:5)", "defect": "one H in an oxygen vacancy", "method": "Plane-wave PAW DFT in VASP 6.6.1, with the potentials In_d, Ga_d_GW, Zn, O and H, at 450 eV, in a periodic amorphous cell of about 72 metal atoms, made self-consistent at the one k-point (¼, ¼, ¼). Each run begins with a rough one in PBEsol, which in a charged cell gives a BRMIX warning, as it starts from neutral atoms. Every run is a single point at a structure that r²SCAN relaxed in our DFT code, in a cell that a learned potential had quenched. A defect's structure is a minimum from a search about one site. It needn't be the lowest there, nor its charge the stable one. The cell has one defect for about 100 O, and a uniform background cancels any charge. Its O are matched to the perfect film's by the least movement, which also names any vacant site, and a distance from the defect is from the nearest of that site and its H. r²SCAN and LAK are meta-GGAs, and HSE06 is a screened hybrid. A shift is a core electron's binding energy, as XPS sees it, less its element's mean in the perfect cell. An initial-state shift has no hole, and is that of the depth of r²SCAN's 1s level, for the metals too. A shift with the hole comes from the cost in total energy of taking an electron from one atom's O 1s, In 3d, Ga 2p or Zn 2p shell and out of the cell, while the valence electrons relax, without spin, and the atoms and the other core electrons are held. That cost less the 1s level's depth is set against its mean over eight O, or two atoms of that metal, drawn at random from the perfect cell, and the difference is added to the initial-state shift. A defect's cell is aligned with the perfect one on the levels of the half of the atoms that lie furthest from the defect. The atoms described are any hydroxyl's O, the nearest metal to any H on metal and, where electrons are trapped, the nearby metal or pair of metals whose spheres gain most s electrons in r²SCAN. Beside an H, those must also match the metals that hold the electrons in our DFT code. If that leaves no O or no metal, the most changed one is added, which is that within 4 Å whose 1s level the defect moves most, up or down. In, Ga and Zn count as bonded to O within 2.65, 2.35 and 2.5 Å, and to H within 2.45, 2.2 and 2.25, and H to O within 1.3.", "film's_making": "The film is modelled by 6 cubic, periodic and stoichiometric cells of 150 atoms, with no surface and no hydrogen of their own. A learned potential cooled each from a melt, at 30 K/ps from 1,900 to 700 K, at no pressure. Most compositions were cooled more slowly, but those like this one then tend to crystallise. 2 more of this film's cells were dropped for beginning to crystallise. r²SCAN relaxed the cells to zero pressure, though a cube keeps a shear stress of about 1 GPa, and aged them: it put a vacancy (neutral, and +2) or a proton at each O, or a hydride beside each metal atom, relaxed, undid that and relaxed again, and kept any form that was over 0.04 eV lower with no O–O or metal–metal bond. A wider search can still find lower ones. A sputtered or ALD film isn't made so, and its structure may differ.", "known_errors": "An initial-state shift can have the wrong sign beside a defect: in our first 450 or so defects, r²SCAN's hole added 0.4 to 1.0 eV at a hydroxyl, and took 0.3 to 1.0 eV from a metal with trapped electrons, 0.2 ± 0.1 from a hydride's metal and 0.1 ± 0.2 from an O beside a vacancy. Beside a charged defect that was alone, with no free carriers, the shifts would be roughly 0.2 eV higher for each positive charge and lower for each negative one, which can be 100% of them, and that isn't added. The few drawn atoms leave the zero of the shifts with a hole unsure by about 0.04 eV, or 8% of a shift of 0.5 eV. In five defects' cells, a cutoff of 600 eV or four k-points moved r²SCAN's shifts by at most 0.01 eV, or 2% of their mean size. Between gases, such shifts were within about 5% of those of PySCF with all electrons, though each metal had only two or three gases. No larger cell was tried, and no second code has repeated a film.", "lab_check": "Against hydroxyls' measured O 1s shifts in eight crystalline hydroxides and oxyhydroxides, r²SCAN's were 14% (0.16 eV) off on average, mostly too small, which passes our bar of 25%. LAK's and HSE06's were 12% off. In amorphous InGaZnO₄, ZnGa₂O₄ and ZnAl₂O₄, seven separations of O 1s from a metal's line, less the same in that metal's own oxide, were 92% (0.23 eV) off in r²SCAN, which misses that bar, though the sources themselves scatter by 0.1 to 0.3 eV. The shifts of metal–metal bonds in GaSe and InSe had the right sign and were 33% too small, but are too few for a test. No shift at a vacancy or a hydride was checked.", "series": "XPS shifts: single H atoms in oxygen vacancies in amorphous In–Zn oxide (In:Zn = 1:5)", "cell": {"name": "cell 5, site 104", "atoms_with_no_defect": "In12 Zn60 O78", "side_Å": 12.18, "film's_density_g/cm³": 5.92}, "charge": "+1", "hydrogen_is": "H on metal", "metals_about_the_vacant_site_in_the_perfect_film": "In2Zn2", "atoms_within_4_Å_of_the_defect_or_described_below,_by_their_numbers_in_this_cell,_xyz_in_Å": "the vacant site: -0.19 -0.11 -0.14; H 149: 0.00 0.00 0.00; Zn 16: 0.62 -0.97 1.42; In 8: 0.60 1.94 -0.18; Zn 60: -0.37 0.17 -2.46; In 10: -2.54 0.31 0.03; O 114: -1.95 -0.69 -1.73; O 72: 1.03 1.74 1.86; O 92: -1.67 2.23 0.18; Zn 37: 2.54 -0.97 -0.74; In 0: -1.33 -2.65 -0.69; O 90: 1.63 -0.33 -2.34; O 134: 2.50 -0.84 1.22; O 80: -0.10 -2.80 1.00; O 118: -0.29 2.11 -2.27; O 117: -0.56 -0.89 2.94; O 85: -2.74 -1.84 0.60; Zn 55: -0.18 1.10 3.20; O 141: 2.57 2.10 -1.06; O 96: -3.11 0.52 2.06; O 110: 2.26 -3.00 -0.80; O 125: -0.67 -3.02 -2.64", "about_this_form": ["The perfect film here is a lower form of the cell, to which the search for this defect led, though the drawn atoms are the first form's."], "atoms": [{"line": "O 1s of atom 114", "is": "the most changed O within 4 Å", "neighbours_(and_how_many_O_each_metal_has)": "Zn at 1.94 Å (4 O), Zn at 1.99 Å (4 O), In at 2.11 Å (5 O), In at 2.30 Å (5 O)", "from_the_defect_Å": 2.43, "in_the_perfect_film": "Zn at 1.90 Å (4 O), Zn at 1.99 Å (5 O), In at 2.16 Å (6 O), In at 2.29 Å (5 O)", "moved_from_there_Å": 0.19, "initial-state_shift_in_r²SCAN_eV": 0.42, "of_which_the_change_from_the_perfect_film_eV": 0.7, "shift_with_the_hole_eV": {"r²SCAN": 0.32, "LAK": 0.33, "HSE06": 0.36}}, {"line": "Zn 2p of atom 16", "is": "the nearest metal to an H on metal", "neighbours": "O at 1.90, 1.93 and 2.01 Å; H at 1.82 Å; nearest metal Zn at 2.85 Å", "from_the_defect_Å": 1.82, "in_the_perfect_film": "O at 1.91, 1.94, 2.01 and 2.03 Å; nearest metal Zn at 2.84 Å", "moved_from_there_Å": 0.06, "initial-state_shift_in_r²SCAN_eV": 0.27, "of_which_the_change_from_the_perfect_film_eV": 0.73, "shift_with_the_hole_eV": {"r²SCAN": -0.05, "LAK": -0.08, "HSE06": -0.08}}], "other_atoms_within_4_Å": {"columns": "the atom (and its neighbours), its distance from the defect in Å, its initial-state shift in r²SCAN, and the change in that from the perfect film, in eV", "rows": ["In 8 (5 O and 1 H, was 6 O) 2.04 0.19 0.37", "Zn 60 (4 O, was 5 O) 2.34 0.00 0.47", "In 10 (5 O, was 6 O) 2.39 0.00 0.42", "O 72 (InZn2) 2.75 -0.36 0.07", "O 92 (In3Zn) 2.78 0.27 0.35", "Zn 37 (4 O) 2.81 0.07 0.12", "In 0 (5 O) 2.84 0.29 0.15", "O 90 (Zn4) 2.86 0.20 0.27", "O 134 (Zn4) 2.91 -0.31 0.06", "O 80 (InZn3) 2.93 0.14 0.24", "O 118 (In2Zn2) 3.08 0.21 0.26", "O 117 (Zn4) 3.12 -0.38 0.12", "O 85 (In2Zn2) 3.17 0.04 0.23", "Zn 55 (4 O) 3.39 -0.23 0.02", "O 141 (InZn3) 3.49 0.02 0.02", "O 96 (In2Zn2) 3.71 -0.19 0.15", "O 110 (Zn4) 3.84 0.14 0.04", "O 125 (InZn3) 3.86 0.19 0.11"]}, "initial-state_shifts_in_r²SCAN_of_the_cell's_77_O": {"mean_change_from_the_perfect_film_of_the_13_within_4_Å_eV": 0.2, "greatest_eV": {"here": 0.86, "at_the_same_sites_in_the_perfect_film": 0.83}, "number_over_+0.8_eV": {"here": 1, "at_the_same_sites_in_the_perfect_film": 1}}, "rough_addition_to_the_shifts_beside_the_defect_if_it_were_alone,_with_no_background_or_free_carriers,_as_a_point_charge_in_the_film's_calculated_static_permittivity_eV": 0.23, "mean_seconds_for_one_hole_on_16_vCPUs,_with_the_last_two_starting_from_r²SCAN's_orbitals": {"the start in PBEsol": 155, "r²SCAN": 189, "LAK": 323, "HSE06": 1626}, "run_times": ["r²SCAN ground state, with core levels and field gradients, in VASP, 2 runs (150 atoms): 371 to 480 s each on 16 vCPUs (Intel Xeon).", "single points with a core hole in r²SCAN, then LAK, then HSE06, in VASP, 2 runs (150 atoms): 2,293 to 2,296 s each on 16 vCPUs (Intel Xeon).", "LAK ground state, with core levels and field gradients, in VASP (150 atoms): 506 s on 16 vCPUs (AMD EPYC).", "HSE06 ground state, with core levels and field gradients, in VASP (150 atoms): 2,667 s on 16 vCPUs (AMD EPYC)."]}